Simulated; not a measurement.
{"formula": "EuIrGeH", "space_group": "P4/nmm", "property": "magnetic ground state among collinear orders", "method": {"name": "r²SCAN", "program": "dft", "known_error": "On compounds whose moments are Eu's in our tests, it told rightly whether a magnet has a net moment or is an antiferromagnet in 40 of 65, gave a net moment to 25 of the 51 antiferromagnets, and gave moments to all 6 that have no magnetic order. Its competing phases and elements may have used any of our builds. Put on one zero, their energies agreed within 0.13 meV per atom in nine of ten, but about one magnetic run in fifty ended in another state."}, "notes": ["The moments are spins alone, and a site's is that within a sphere whose radius is about 0.4 of its atom's shortest bond.", "The values with spin–orbit coupling rest on a further run, with no atom moved and the spins started along c. All the others leave it out.", "The polarisation is averaged over about 0.1 eV.", "Eu's filled 4f levels lie too high, and can add states of one spin at the Fermi level, so the polarisation may be far too large.", "r²SCAN puts Eu's filled 4f levels too high, which narrows the gap of a compound of divalent Eu or closes it, and its volume can be 5% too small. It also binds trivalent Eu too weakly, by about 0.6 eV for each Eu atom beyond its usual error, in our test against measurement.", "r²SCAN can choose the wrong magnetic order in a metal."], "caution": "Some of these results are doubtful; see the notes after them.", "values": {"magnetic_order": "ferromagnetic", "kind_of_order_is_decided_in_this_method": true, "net_moment_μB_per_formula_unit": 6.78, "magnetisation_T": 1.18, "site_moments_μB": {"Eu": 6.51, "Ir": -0.03}, "spin_polarisation_at_fermi_level_percent": 80, "with_spin_orbit": {"sizes_of_spin_moments_μB": {"Eu": 6.47}, "net_spin_moment_μB_per_formula_unit": 6.77}, "without_it_on_the_same_k_points": {"sizes_of_spin_moments_μB": {"Eu": 6.51}, "net_spin_moment_μB_per_formula_unit": 6.8}, "list_of_orders": [{"order": "parallel spins", "energy_meV_per_magnetic_atom": 0}, {"order": "spins opposed in half of the Eu–Eu pairs at 3.80 Å, all at 4.12 Å and half at 6.15 Å", "energy_meV_per_magnetic_atom": 10.5}, {"order": "spins opposed in all of the Eu–Eu pairs at 3.80 Å, none at 4.12 Å and none at 6.15 Å", "energy_meV_per_magnetic_atom": 12.0}, {"order": "spins opposed in 1/4 of the Eu–Eu pairs at 3.80 Å, half at 4.12 Å and 1/4 at 6.15 Å", "energy_meV_per_magnetic_atom": 13.4}]}, "structure": {"origin_choice": 2, "cell": {"a": 4.123, "c": 7.849}, "sites": [["Eu", "2c", 0.25, 0.25, 0.3452], ["Ir", "2a", 0.75, 0.25, 0], ["Ge", "2c", 0.25, 0.25, 0.8287], ["H", "2b", 0.75, 0.25, 0.5]], "relaxed_in": "r²SCAN", "starting_structure": "a guess, made by putting other elements into another crystal's structure, and relaxing or resizing it with learned potentials"}, "ground_state": {"method": "r²SCAN", "program": "dft", "energy_above_hull_meV_per_atom": 0}, "notes_on_the_results": {"notes": ["By their coarse meshes of k-points, the list's energies can be several meV off.", "This is the lowest state found from seven collinear starts. The list's distances and energies, per Eu, are from rougher runs with fewer k-points, on the structure relaxed from parallel spins. With the full k-points, and relaxed only where that promised a gain, the best other state lies 11.4 meV per Eu higher. The list leaves out further states, from +14.4 up.", "Spin–orbit coupling takes the ground state's density of states at the Fermi level from 0.67 to 0.90 per eV per atom. So large a change may come from a sharp peak, and is then unreliable."]}}